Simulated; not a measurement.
{"material": "amorphous Sc₀.₆La₀.₄O₁.₅ on monolayer MoS₂", "family": "amorphous insulators on monolayer channels", "design": {"channel": "MoS2", "host": "Sc", "guest": "La", "share": 0.4, "nitrogen": 0}, "what": "one cell of amorphous Sc₀.₆La₀.₄O₁.₅", "formula": "La16Sc24O60", "method": "Quenched from the melt with the learned potential PET-MAD, which also gave the vibrations, and relaxed with its cell in r²SCAN (our DFT code). The gap with vibrations is from one snapshot, so its difference from the gap at rest is noisy. A gap is at Γ. It passes over one filled level for every 20 anions, and up to as many empty ones that are spread over fewer than ten atoms. The optical permittivity is from r²SCAN in VASP.", "check_against_measurements": {"summary": "This method failed its check, against 20 barriers for holes by photoemission on MoS₂ and WS₂ of one or more layers. A change of insulator was 1.31 eV off (root mean square), where 0.5 was allowed and predicting no change gives 1.28. The values were 1.0 eV off, and the worst, one each of TiO₂ and ZnO, 2.5 eV. Three changes of channel on silica were 0.95 eV off, against 0.57. Six conduction edges by internal photoemission were from 0.4 eV too low to 1.4 eV too high. These figures are from before hydrogen was tethered to the anions in the melt. The channel's gap, which the barrier for electrons subtracts, is unchecked, as are the density, the permittivity and the bonds.", "properties": {}}, "caveats": ["By our own rule, a cell is partly crystallised if its cations' strongest Bragg peak is over half a perfect crystal's. Glassy ones have 0.15 to 0.4 of it, and some lie between.", "The hybrid's gaps of these glasses can miss those of real films by about 2 eV either way. Silica's is 9.9 eV against a measured 8.9 (Afanas'ev and Stesmans, 2000)."], "quench_ps": 13.8, "partly_crystallised": false, "density_g_cm3": 4.802, "optical_permittivity_zz": 4.124, "gap_ev": {"r2scan": 4.236, "hse06": 5.261, "dielectric_dependent_pbe0": 5.942, "dielectric_dependent_pbe0_with_vibrations": 5.715}, "cations": {"La": {"anions_around": 7.188, "median_bond_angstrom": 2.502}, "Sc": {"anions_around": 5.542, "median_bond_angstrom": 2.087}}, "largest_force_left_ev_angstrom": 0.037, "structure_from_learned_potential": {"lattice_angstrom": [[11.381, 0.0, 0.0], [0.0, 11.381, 0.0], [0.0, 0.0, 11.381]], "sites_fractional": [["La", 0.3073, 0.6848, 0.7733], ["La", 0.9533, 0.7727, 0.8752], ["La", 0.9607, 0.3014, 0.0719], ["Sc", 0.0233, 0.9945, 0.1151], ["Sc", 0.8139, 0.7809, 0.597], ["O", 0.7535, 0.7441, 0.7682], ["O", 0.9061, 0.5533, 0.6521], ["La", 0.7296, 0.1107, 0.2056], ["O", 0.8977, 0.3337, 0.8228], ["O", 0.007, 0.4838, 0.41], ["O", 0.0383, 0.1476, 0.2008], ["O", 0.2606, 0.5843, 0.1584], ["O", 0.6429, 0.562, 0.1731], ["La", 0.4777, 0.1848, 0.7437], ["O", 0.1577, 0.6892, 0.3768], ["O", 0.875, 0.9278, 0.7336], ["O", 0.0735, 0.159, 0.9287], ["O", 0.4236, 0.3692, 0.4445], ["Sc", 0.7311, 0.0058, 0.7926], ["O", 0.7592, 0.2434, 0.0385], ["Sc", 0.7185, 0.3132, 0.8918], ["O", 0.4872, 0.8528, 0.4508], ["La", 0.9757, 0.6171, 0.2448], ["O", 0.0881, 0.4405, 0.9724], ["Sc", 0.0107, 0.4882, 0.8205], ["O", 0.5161, 0.6248, 0.7504], ["Sc", 0.8166, 0.2848, 0.665], ["Sc", 0.4911, 0.2251, 0.3778], ["O", 0.426, 0.3886, 0.7067], ["O", 0.4612, 0.1202, 0.5468], ["O", 0.3218, 0.2779, 0.0738], ["O", 0.2617, 0.8935, 0.3584], ["O", 0.9549, 0.1711, 0.6398], ["Sc", 0.735, 0.8477, 0.0739], ["O", 0.2206, 0.0197, 0.1144], ["Sc", 0.7081, 0.4049, 0.2408], ["Sc", 0.587, 0.9757, 0.523], ["Sc", 0.4849, 0.9469, 0.9883], ["O", 0.5383, 0.2994, 0.9112], ["O", 0.7043, 0.1757, 0.7628], ["Sc", 0.7518, 0.5641, 0.7493], ["O", 0.7052, 0.6337, 0.5688], ["O", 0.6794, 0.4082, 0.6909], ["O", 0.8397, 0.3346, 0.5062], ["O", 0.3754, 0.5254, 0.9515], ["La", 0.5297, 0.5027, 0.552], ["La", 0.6507, 0.713, 0.3641], ["Sc", 0.3321, 0.7522, 0.4485], ["O", 0.0985, 0.8677, 0.9863], ["O", 0.8588, 0.4783, 0.143], ["Sc", 0.4846, 0.2233, 0.0599], ["O", 0.8517, 0.9854, 0.0817], ["O", 0.4345, 0.6286, 0.3632], ["La", 0.0865, 0.6229, 0.5683], ["O", 0.5372, 0.0648, 0.1159], ["O", 0.7322, 0.881, 0.4894], ["O", 0.1142, 0.3926, 0.7112], ["O", 0.2632, 0.7752, 0.6052], ["O", 0.0334, 0.8595, 0.2337], ["Sc", 0.2198, 0.1833, 0.1887], ["Sc", 0.5027, 0.4667, 0.8465], ["Sc", 0.2643, 0.3655, 0.6257], ["O", 0.4053, 0.8352, 0.1129], ["O", 0.5996, 0.9453, 0.7004], ["O", 0.4142, 0.8335, 0.8635], ["O", 0.6775, 0.4775, 0.3956], ["La", 0.9951, 0.2653, 0.4029], ["Sc", 0.7609, 0.5839, 0.0317], ["Sc", 0.9907, 0.9958, 0.6182], ["Sc", 0.2374, 0.4389, 0.0549], ["O", 0.8529, 0.6654, 0.3835], ["O", 0.1308, 0.0155, 0.7089], ["O", 0.5696, 0.2864, 0.2192], ["O", 0.8771, 0.5823, 0.8876], ["O", 0.2621, 0.2009, 0.7132], ["O", 0.1523, 0.3597, 0.2073], ["O", 0.6524, 0.9328, 0.9308], ["O", 0.8624, 0.7263, 0.0758], ["O", 0.6422, 0.8554, 0.2172], ["La", 0.446, 0.9632, 0.2725], ["La", 0.2545, 0.0889, 0.5255], ["La", 0.4728, 0.635, 0.1102], ["Sc", 0.0732, 0.2226, 0.7625], ["O", 0.065, 0.0341, 0.4563], ["O", 0.8325, 0.273, 0.2668], ["O", 0.6709, 0.4874, 0.9099], ["O", 0.4162, 0.0889, 0.9165], ["O", 0.6009, 0.0791, 0.3691], ["O", 0.3449, 0.1499, 0.3141], ["La", 0.2112, 0.7946, 0.1496], ["La", 0.2647, 0.4736, 0.3533], ["O", 0.1914, 0.2829, 0.4834], ["La", 0.2186, 0.0233, 0.8948], ["Sc", 0.587, 0.7789, 0.8184], ["Sc", 0.0848, 0.8675, 0.3987], ["Sc", 0.8307, 0.5104, 0.4865], ["O", 0.0994, 0.6505, 0.79], ["O", 0.99, 0.8173, 0.5499], ["O", 0.2773, 0.5351, 0.56], ["O", 0.6244, 0.7163, 0.9878]]}, "structure_after_r2scan": {"lattice_angstrom": [[11.242, -0.065, 0.111], [-0.065, 11.459, 0.285], [0.111, 0.285, 11.448]], "sites_fractional": [["La", 0.308, 0.6865, 0.7868], ["La", 0.9588, 0.7687, 0.8714], ["La", 0.9535, 0.3034, 0.0784], ["Sc", 0.0286, 0.0082, 0.0857], ["Sc", 0.7941, 0.8069, 0.6097], ["O", 0.7598, 0.7348, 0.7781], ["O", 0.8998, 0.5061, 0.6574], ["La", 0.7328, 0.099, 0.2085], ["O", 0.9005, 0.3234, 0.8409], ["O", 0.0125, 0.4835, 0.4077], ["O", 0.0409, 0.1447, 0.1871], ["O", 0.242, 0.5859, 0.1603], ["O", 0.6381, 0.5488, 0.1699], ["La", 0.4815, 0.2093, 0.7324], ["O", 0.149, 0.7049, 0.3761], ["O", 0.878, 0.9298, 0.7422], ["O", 0.069, 0.1317, 0.9315], ["O", 0.4263, 0.3523, 0.481], ["Sc", 0.7349, 0.0134, 0.7908], ["O", 0.7233, 0.2542, 0.0522], ["Sc", 0.7125, 0.3138, 0.8924], ["O", 0.4846, 0.8489, 0.4456], ["La", 0.9883, 0.6115, 0.2365], ["O", 0.0942, 0.4265, 0.9692], ["Sc", 0.0108, 0.4838, 0.823], ["O", 0.5193, 0.6312, 0.7532], ["Sc", 0.8246, 0.3029, 0.6672], ["Sc", 0.491, 0.222, 0.3909], ["O", 0.4073, 0.4086, 0.7176], ["O", 0.4636, 0.1064, 0.5544], ["O", 0.3376, 0.2919, 0.0872], ["O", 0.2545, 0.9068, 0.3713], ["O", 0.9581, 0.1706, 0.6554], ["Sc", 0.7425, 0.8493, 0.0673], ["O", 0.2398, 0.0239, 0.1068], ["Sc", 0.7107, 0.4054, 0.2529], ["Sc", 0.5829, 0.9686, 0.5184], ["Sc", 0.4855, 0.9552, 0.9871], ["O", 0.5312, 0.3034, 0.9093], ["O", 0.7046, 0.1821, 0.7627], ["Sc", 0.7528, 0.5623, 0.7482], ["O", 0.721, 0.643, 0.571], ["O", 0.6686, 0.4071, 0.6968], ["O", 0.8337, 0.3312, 0.502], ["O", 0.3755, 0.5347, 0.9598], ["La", 0.5231, 0.5101, 0.5528], ["La", 0.6596, 0.7239, 0.3623], ["Sc", 0.3256, 0.7496, 0.4421], ["O", 0.1088, 0.8649, 0.9775], ["O", 0.8611, 0.4768, 0.1466], ["Sc", 0.5114, 0.2474, 0.079], ["O", 0.8519, 0.9937, 0.0679], ["O", 0.4306, 0.6285, 0.3565], ["La", 0.0829, 0.6235, 0.567], ["O", 0.5333, 0.0775, 0.1085], ["O", 0.7315, 0.8852, 0.4691], ["O", 0.1113, 0.3916, 0.713], ["O", 0.2713, 0.7459, 0.604], ["O", 0.0353, 0.877, 0.2243], ["Sc", 0.2253, 0.1815, 0.1832], ["Sc", 0.4986, 0.4726, 0.8518], ["Sc", 0.2581, 0.3623, 0.6234], ["O", 0.4134, 0.8375, 0.1219], ["O", 0.6357, 0.9196, 0.6868], ["O", 0.4156, 0.8311, 0.873], ["O", 0.6744, 0.4827, 0.4044], ["La", 0.9939, 0.26, 0.4015], ["Sc", 0.7595, 0.5827, 0.0315], ["Sc", 0.9958, 0.995, 0.6215], ["Sc", 0.2378, 0.4409, 0.0602], ["O", 0.8536, 0.6562, 0.3638], ["O", 0.149, 0.9776, 0.6895], ["O", 0.5666, 0.2959, 0.2405], ["O", 0.8804, 0.576, 0.8888], ["O", 0.2511, 0.1953, 0.7156], ["O", 0.1438, 0.3544, 0.2077], ["O", 0.652, 0.9322, 0.9258], ["O", 0.8672, 0.7248, 0.0679], ["O", 0.6544, 0.8698, 0.2117], ["La", 0.4389, 0.9707, 0.2703], ["La", 0.2527, 0.0873, 0.5244], ["La", 0.4695, 0.6374, 0.1201], ["Sc", 0.0619, 0.23, 0.7793], ["O", 0.0545, 0.0432, 0.4553], ["O", 0.8333, 0.2648, 0.2659], ["O", 0.6714, 0.4879, 0.9093], ["O", 0.4262, 0.0763, 0.8782], ["O", 0.5958, 0.0772, 0.3674], ["O", 0.3439, 0.1551, 0.3189], ["La", 0.2097, 0.8067, 0.1486], ["La", 0.26, 0.4609, 0.3531], ["O", 0.1876, 0.283, 0.4802], ["La", 0.2302, 0.0181, 0.8693], ["Sc", 0.5919, 0.7781, 0.8263], ["Sc", 0.0718, 0.8777, 0.3919], ["Sc", 0.8326, 0.5125, 0.4835], ["O", 0.0973, 0.6448, 0.7827], ["O", 0.9754, 0.8203, 0.5522], ["O", 0.2615, 0.5242, 0.5378], ["O", 0.6287, 0.7158, 0.9954]]}, "run_times": ["r²SCAN and HSE06 on the channel in our DFT code, 2 runs (3 to 12 atoms): 8 to 30 s each on 16 vCPUs (AMD EPYC, Intel Xeon).", "melt, quench and vibrations of the glass with PET-MAD, 6 runs (100 atoms): 1,692 to 2,012 s each on 4 vCPUs (AMD EPYC).", "r²SCAN relaxation of the glass in our DFT code, 6 runs (100 atoms): 200 to 399 s each on 16 vCPUs (AMD EPYC, Intel Xeon).", "levels of the glass in our DFT code, once with HSE06 and twice with dielectric-dependent PBE0, 6 runs (100 atoms): 235 to 506 s each on 16 vCPUs (AMD EPYC, Intel Xeon).", "melt and quench of the film with PET-MAD, 16 runs (122 atoms): 839 to 2,504 s each on 4 vCPUs (AMD EPYC, Intel Xeon).", "relaxation of the sheet on the film with PET-MAD and D3, 16 runs (158 atoms): 248 to 758 s each on 4 vCPUs (AMD EPYC, Intel Xeon).", "r²SCAN+rVV10 relaxation of the stack in our DFT code, 15 runs (158 atoms): 78 to 184 s each on 16 vCPUs (AMD EPYC, Intel Xeon).", "r²SCAN+rVV10 relaxation of the stack in our DFT code, with no result as it stopped with an error, 2 runs: 358 to 585 s each on 16 vCPUs (AMD EPYC)."]}